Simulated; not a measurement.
{"formula": "TaW", "space_group": "Imma", "property": "surface energy and work function", "of": {"face": "(0 0 1)", "termination": "W, with Ta at 0.10 Å beneath it as cut"}, "method": {"name": "r²SCAN on a slab", "program": "dft", "known_error": "In our r²SCAN tests, work functions were 0.2 eV too low on average and up to 0.7 (37 faces of 16 crystals), and five elements' mean surface energies within 21% of measurement; compounds' are untested."}, "notes": ["The surface stress is rough: in our test on one face of a metal, it went from 0.8 to 1.9 N/m with the mesh and the thickness.", "The cut breaks 27.5 Ta–W (3.23 Å), 13.7 Ta–Ta (2.89 Å) and 13.7 W–W (2.73 Å) bonds per nm², for the two new faces together.", "The slab is bare and stoichiometric. A learned potential (PET-OMat) chose its cut and starting positions, from which r²SCAN relaxed it. A reconstruction may have been missed, and no other thickness was tried.", "The values leave out spin–orbit coupling."], "values": {"surface_energy_J_per_m2": 3.15, "work_function_eV": 4.88, "tensile_surface_stress_averaged_over_directions_N_per_m": 3.5, "outer_atoms_move_out_from_slab_middle_A": {"W": -0.14}}, "structure": {"cell": {"a": 3.219, "b": 4.527, "c": 9.244}, "sites": [["Ta", "4e", 0, 0.25, 0.12], ["W", "4e", 0, 0.25, 0.6306]], "relaxed_in": "r²SCAN", "starting_structure": "a calculated one from the Open Quantum Materials Database", "slab": {"atoms": 12, "thickness_A": 13.9, "surface_cell": {"a": 3.22, "b": 4.53, "gamma": 90.0}}}, "ground_state": {"method": "r²SCAN", "program": "dft", "energy_above_hull_meV_per_atom": 0, "magnetic_order": "none"}, "notes_on_the_results": {"notes": ["Another cut of this face gives 3.07 J/m²."]}, "run_times": {"this_property": ["The learned potential PET-OMat, first guess at the structure, which DFT may not use (4 atoms): 7 s on 4 vCPUs (Intel Xeon).", "The learned potential PET-OMat, screening and relaxations of candidate slabs, 4 runs (at most 112 atoms): from 19 s (1 face) to 66 s (13 faces) on 16 vCPUs, summing to 2.2 min.", "r²SCAN relaxation in a fixed cell, 4 runs (cell with vacuum): from 13 s (12 atoms, 96 k-points, 5 steps) to 66 s (16 atoms, 84 k-points, 5 steps) on 16 vCPUs, summing to 2.1 min.", "r²SCAN single point, 4 runs: from 39 s (4 atoms, 3,168 k-points) to 60 s (12 atoms, 204 k-points, cell with vacuum) on 4 vCPUs (AMD EPYC), summing to 3.5 min.", "r²SCAN single point, 3 runs: from 19 s (4 atoms, 4,624 k-points) to 31 s (20 atoms, 144 k-points, cell with vacuum) on 16 vCPUs (AMD EPYC), summing to 79 s.", "Together these used 1.7 vCPU-hours.", "These runs were for 4 cuts of its faces together."]}}